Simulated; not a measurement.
{"material": "amorphous Ge₁₀P₅Se₇₈Te₇", "family": "infrared chalcogenide glasses", "design": {"base": "Se", "second": "Ge", "second_percent": 10, "third": "Te", "third_percent": 7, "fourth": "P", "fourth_percent": 5}, "nominal_atomic_percent": {"Ge": 10.0, "P": 5.0, "Se": 78.0, "Te": 7.0}, "method": "One cell of this glass, which learned potentials quenched from the melt and DFT then relaxed. One cell's values scatter about the glass's. The melts were cooled under a load, which was chosen to bring six trial glasses near their measured densities. So fast a quench leaves more disorder than a real glass has, and the composition may really crystallise or unmix. VASP then calculated the cells in r²SCAN+rVV10 at one k-point, without spin. A learned potential proposes how the ions follow a strain or a field, and directions in which it slides are pinned. That can leave one cell's modulus a fifth too high. The moduli are Voigt's averages, an upper bound. Neighbours are counted within 0.4 Å of the sum of their covalent radii but not across four-membered rings, and their means are over the atoms. The mean bond length averages each kind of bond's median. The formation energy is from the elements' crystals and molecules, with no correction. The electrons' responses are plain r²SCAN's. The spectrum is of independent electrons on a finer mesh, with the empty bands raised by HSE06's shift. Tauc's line is fitted where α is 100,000 to 400,000 per cm. The index is at 1550 nm, from that spectrum alone. The index leaves out the defects' absorption, below the Tauc gap or under 0.25 eV in r²SCAN. A nearly gapless cell's index can be a fifth from the others'.", "check_against_measurements": {"summary": "Against measurements on chalcogenide films and glasses, this method's mean error, and its root-mean-square error in a change, were: density 3% low and 4% (32 cases, and 1 with no value); Young's modulus 14% low and 20% (32 cases); index 7% high and 11% (18 cases); dielectric constant κ 4% high and 24% (8 cases, and 2 with no value); Tauc gap 22% low and 29% (27 cases). Over amorphous materials of all sorts, they were 1% high and 2% for 50 bond lengths, and 1% high and 13% for 53 coordination numbers. Between like materials the Tauc gap did no better than predicting no change. There were too few cases to judge dielectric constant κ. No formation energy or thermal conductivity was compared.", "properties": {"density": {"bar": "met", "least_change_taken_as_resolved": "10%"}, "Young's modulus": {"bar": "missed, with an error in a change of 20%, against a bar of 13% and 44% for predicting no change", "least_change_taken_as_resolved": "22%"}, "refractive index": {"bar": "missed, with an error in a change of 11%, against a bar of 3.5% and 22% for predicting no change", "least_change_taken_as_resolved": "13%"}, "mean bond length": {"bar": "missed, with an error in a change of 2.7% among films, against a bar of 2% and 22% for predicting no change", "least_change_taken_as_resolved": "4%"}, "mean coordination number": {"bar": "missed, with an error in a change of 13% (15% among films), against a bar of 10% and 69% for predicting no change", "least_change_taken_as_resolved": "17%"}}, "failed": {"Tauc gap, between like materials": "an error in a change of 29%, against a bar of 9% and 24% for predicting no change"}}, "atoms_in_the_cell": {"Ge": 10, "P": 6, "Se": 79, "Te": 7}, "density_g_per_cm3": 4.206, "youngs_modulus_gpa": 12.236, "mean_coordination": 2.255, "mean_bond_length_angstrom": 2.385, "formation_energy_ev_per_atom": -0.008, "static_dielectric_constant": 9.296, "refractive_index": 2.682, "tauc_gap_ev": 1.493, "bulk_modulus_gpa": 10.77, "shear_modulus_gpa": 4.668, "electronic_dielectric_constant": 7.009, "hse06_gap_between_levels_at_gamma_ev": 1.622, "failures": [], "structure_from_the_learned_potential": {"cubic_cell_side_angstrom": 14.532, "positions_angstrom": {"Ge": [[7.048, 14.397, 11.978], [8.619, 11.279, 3.659], [13.84, 13.48, 14.089], [4.326, 12.371, 11.215], [10.622, 10.645, 6.673], [10.856, 14.255, 1.206], [1.081, 14.066, 11.273], [1.274, 11.694, 4.807], [10.897, 2.815, 2.503], [11.791, 5.912, 1.35]], "P": [[5.026, 2.104, 13.952], [0.294, 0.877, 5.212], [0.181, 3.244, 11.368], [11.144, 2.508, 8.323], [0.464, 5.563, 13.978], [11.607, 4.189, 12.72]], "Se": [[5.644, 12.047, 5.31], [8.629, 0.509, 0.834], [8.42, 10.995, 7.472], [10.892, 4.663, 7.715], [1.706, 1.074, 6.929], [9.751, 14.171, 8.235], [0.65, 3.198, 13.531], [13.935, 6.074, 5.737], [3.672, 3.062, 11.149], [11.421, 8.422, 6.747], [0.593, 10.535, 0.685], [4.505, 2.541, 5.786], [14.063, 12.428, 1.656], [11.188, 6.245, 13.57], [3.038, 14.035, 10.019], [6.732, 3.244, 5.155], [6.827, 2.179, 12.487], [7.443, 6.129, 13.816], [9.714, 6.034, 2.565], [10.409, 7.883, 8.825], [14.038, 1.257, 10.561], [2.744, 2.308, 2.61], [14.438, 12.074, 10.693], [9.467, 10.111, 11.54], [12.07, 13.839, 7.643], [1.738, 5.207, 1.327], [1.099, 0.76, 3.044], [8.708, 11.411, 1.256], [11.322, 8.961, 10.759], [11.405, 0.664, 3.322], [9.751, 12.328, 10.655], [1.516, 14.144, 13.572], [5.878, 2.992, 1.362], [11.025, 11.884, 1.097], [13.283, 2.281, 5.553], [12.301, 0.715, 14.095], [9.72, 4.227, 11.44], [2.616, 11.807, 6.735], [6.633, 14.294, 9.61], [2.725, 12.051, 2.882], [6.123, 9.696, 14.36], [3.859, 10.255, 14.097], [10.841, 11.726, 4.557], [12.913, 3.922, 1.896], [13.178, 5.346, 7.868], [13.993, 13.297, 5.066], [4.569, 10.808, 3.572], [1.877, 7.418, 2.182], [13.317, 9.556, 14.141], [6.011, 12.021, 9.58], [5.397, 13.17, 13.166], [1.883, 4.22, 10.226], [6.366, 8.708, 9.684], [13.115, 4.741, 10.979], [1.967, 6.831, 12.851], [7.711, 9.17, 4.091], [10.012, 4.321, 4.144], [0.489, 8.126, 11.509], [4.09, 4.083, 13.3], [7.237, 4.679, 6.968], [7.401, 13.237, 4.327], [4.072, 7.369, 3.048], [6.051, 7.444, 0.602], [4.621, 7.297, 8.837], [0.128, 9.583, 5.058], [9.482, 2.694, 0.56], [6.25, 5.64, 11.843], [13.383, 7.694, 1.588], [3.362, 5.918, 6.324], [12.972, 11.765, 12.526], [3.298, 10.314, 11.817], [3.57, 7.995, 5.253], [9.261, 13.621, 12.525], [12.281, 11.581, 8.085], [6.704, 3.094, 8.628], [9.612, 1.583, 6.903], [9.922, 2.174, 10.364], [2.968, 8.977, 8.521], [4.426, 3.131, 8.143]], "Te": [[7.2, 8.916, 6.716], [3.7, 14.131, 6.098], [1.398, 4.607, 5.275], [5.053, 1.071, 2.818], [12.629, 9.455, 3.541], [7.856, 6.664, 10.123], [0.813, 7.7, 9.014]]}}, "structure_relaxed_by_dft": {"cubic_cell_side_angstrom": 14.698, "positions_angstrom": {"Ge": [[7.218, 14.473, 12.047], [8.61, 11.406, 3.614], [14.031, 13.319, 13.894], [4.32, 12.745, 11.295], [10.606, 10.739, 6.622], [11.101, 14.177, 1.043], [1.165, 14.496, 11.25], [1.262, 11.763, 4.967], [11.106, 2.529, 2.573], [11.934, 5.759, 1.759]], "P": [[5.151, 1.97, 14.036], [0.23, 0.79, 5.217], [0.316, 3.671, 11.649], [11.43, 2.582, 8.61], [0.536, 5.759, 14.243], [11.886, 4.253, 13.088]], "Se": [[5.668, 12.2, 5.33], [8.853, 0.302, 0.849], [8.434, 11.129, 7.493], [11.191, 4.784, 8.207], [1.666, 1.075, 6.89], [9.784, 14.457, 8.219], [0.745, 3.42, 13.802], [14.072, 6.257, 6.164], [3.689, 3.184, 11.427], [11.345, 8.476, 6.637], [0.417, 10.409, 0.743], [4.615, 2.588, 6.002], [14.181, 12.491, 1.432], [11.277, 6.167, 14.134], [3.298, 14.639, 10.233], [6.857, 3.269, 5.385], [6.944, 2.101, 12.577], [7.426, 6.518, 13.925], [9.844, 5.687, 2.942], [10.404, 8.02, 8.765], [14.406, 1.722, 10.766], [2.681, 2.444, 2.966], [14.217, 13.281, 10.266], [9.719, 10.309, 11.458], [11.949, 13.956, 7.257], [1.796, 5.397, 1.411], [1.035, 0.831, 3.047], [8.74, 11.502, 1.214], [11.484, 9.083, 10.616], [11.701, 0.349, 3.193], [10.141, 12.554, 10.686], [1.486, 14.284, 13.573], [6.043, 2.647, 1.359], [11.093, 11.787, 1.03], [13.367, 2.14, 5.642], [12.489, 0.438, 14.05], [9.986, 4.227, 11.819], [2.596, 11.998, 6.898], [6.788, 14.354, 9.682], [2.608, 12.075, 2.991], [5.853, 10.025, 14.269], [3.581, 10.547, 14.031], [10.825, 11.816, 4.489], [13.09, 3.733, 2.002], [13.475, 5.429, 8.316], [14.128, 13.347, 5.05], [4.547, 10.916, 3.669], [1.818, 7.623, 2.225], [13.352, 9.738, 14.1], [5.968, 12.147, 9.68], [5.583, 13.259, 13.26], [2.11, 4.64, 10.565], [6.408, 8.61, 9.685], [13.355, 5.188, 11.486], [2.1, 6.996, 13.153], [7.582, 9.356, 4.094], [10.223, 3.854, 4.367], [0.748, 8.377, 11.775], [4.322, 4.052, 13.617], [7.364, 4.664, 7.194], [7.353, 13.379, 4.213], [4.064, 7.64, 2.95], [5.796, 7.751, 0.304], [4.735, 7.194, 8.667], [0.076, 9.707, 5.376], [9.679, 2.511, 0.637], [6.495, 5.575, 11.964], [13.38, 7.628, 1.935], [3.369, 5.868, 6.116], [13.668, 11.504, 12.369], [3.045, 10.798, 11.742], [3.603, 8.028, 5.217], [9.449, 13.733, 12.576], [12.236, 11.78, 8.008], [6.809, 3.058, 8.85], [9.793, 1.87, 7.172], [10.279, 2.204, 10.676], [3.125, 8.921, 8.452], [4.54, 3.202, 8.314]], "Te": [[7.141, 9.081, 6.761], [3.672, 14.272, 6.191], [1.199, 4.771, 5.274], [4.877, 1.013, 2.891], [12.823, 9.476, 3.727], [8.011, 6.694, 10.248], [0.967, 7.837, 9.284]]}}, "run_times": ["melt and quench on a learned NEP in LAMMPS, and an anneal on PET-MAD-S 1.6, 6 runs (97 to 102 atoms): 702 to 961 s each on 4 vCPUs (AMD EPYC, Intel Xeon).", "r²SCAN+rVV10 relaxation in VASP, 6 runs (97 to 102 atoms): 919 to 2,046 s each on 16 vCPUs (AMD EPYC, Intel Xeon).", "r²SCAN response to a field in VASP, 4 runs (97 to 102 atoms): 1,541 to 2,308 s each on 16 vCPUs (AMD EPYC, Intel Xeon).", "r²SCAN+rVV10 force constants in VASP, 4 runs (97 to 102 atoms): 533 to 855 s each on 16 vCPUs (AMD EPYC, Intel Xeon).", "r²SCAN+rVV10 elastic constants in VASP, 6 runs (97 to 102 atoms): 660 to 1,743 s each on 16 vCPUs (AMD EPYC, Intel Xeon).", "HSE06 levels in VASP, 4 runs (97 to 102 atoms): 134 to 213 s each on 16 vCPUs (AMD EPYC, Intel Xeon).", "r²SCAN optical spectrum in VASP, 4 runs (97 to 102 atoms): 470 to 719 s each on 16 vCPUs (AMD EPYC, Intel Xeon)."]}